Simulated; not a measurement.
{"series": "Responses to fields and strains: AlN with 3n Hf on cation sites and n cation vacancies, in a cell of 48 formula units, stress-free", "what_changes": "the number n", "about": "These values are gathered from the members' own records, and the series may have further members that aren't given here. A pair of members is compared in the methods that have both. The methods disagree on it if two put it in opposite orders, each by more than any stated margin, and it's otherwise too close to tell if one is within that margin. Signs are counted likewise. A percentage is null where the mean size is within the margin. Agreement between methods doesn't show that they're right.", "quantities": [{"quantity": "the wurtzite phase's static permittivity along c", "methods_and_checks": ["DFT, for one domain at 0 K, from structures that the learned potential PET-MAD proposed. Each functional has its own relaxations. Against measurements, the static permittivity of stress-free cells in r²SCAN+rVV10 had errors of −35 to +15% (9 values) in AlN and its alloys."], "members": [{"member": "n = 0 (Al48N48)", "r²SCAN+rVV10": 9.15, "r²SCAN": 9.17, "PBEsol": 9.79, "LDA": 9.53, "HSE06": 9.15}, {"member": "n = 1 (Al44Hf3N48)", "r²SCAN+rVV10": 10.02, "r²SCAN": 10.02, "PBEsol": 10.75, "LDA": 10.49, "HSE06": 9.98}, {"member": "n = 2 (Al40Hf6N48)", "r²SCAN+rVV10": 12.9, "r²SCAN": 12.77, "PBEsol": 14.0, "LDA": 13.86, "HSE06": 12.88}, {"member": "n = 3 (Al36Hf9N48)", "r²SCAN+rVV10": 15.66, "r²SCAN": 15.74, "PBEsol": 16.61, "LDA": 16.2, "HSE06": 15.37}], "agreement": {"margin": 0.05, "all methods": {"on_each_member's_sign": {"agree": 4, "disagree": 0}, "on_each_pair's_order": {"agree": 6, "disagree": 0}}, "r²SCAN against r²SCAN+rVV10": {"on_each_member's_sign": {"agree": 4, "disagree": 0}, "on_each_pair's_order": {"agree": 6, "disagree": 0}, "mean_difference": -0.0075, "mean_absolute_difference_as_percent_of_the_mean_size": 0.5, "mean_absolute_difference_in_changes_between_members_as_percent_of_their_mean_size": 2.9}, "PBEsol against r²SCAN+rVV10": {"on_each_member's_sign": {"agree": 4, "disagree": 0}, "on_each_pair's_order": {"agree": 6, "disagree": 0}, "mean_difference": 0.855, "mean_absolute_difference_as_percent_of_the_mean_size": 7.2, "mean_absolute_difference_in_changes_between_members_as_percent_of_their_mean_size": 7.1}, "LDA against r²SCAN+rVV10": {"on_each_member's_sign": {"agree": 4, "disagree": 0}, "on_each_pair's_order": {"agree": 6, "disagree": 0}, "mean_difference": 0.587, "mean_absolute_difference_as_percent_of_the_mean_size": 4.9, "mean_absolute_difference_in_changes_between_members_as_percent_of_their_mean_size": 8.1}, "HSE06 against r²SCAN+rVV10": {"on_each_member's_sign": {"agree": 4, "disagree": 0}, "on_each_pair's_order": {"agree": 6, "disagree": 0}, "mean_difference": -0.0875, "mean_absolute_difference_as_percent_of_the_mean_size": 0.7, "mean_absolute_difference_in_changes_between_members_as_percent_of_their_mean_size": 4.0}}}, {"quantity": "the wurtzite phase's e33, in C/m²", "methods_and_checks": ["DFT, for one domain at 0 K, from structures that the learned potential PET-MAD proposed. Each functional has its own relaxations. Against measurements, the constants e of stress-free cells in r²SCAN+rVV10 had errors of −13 to +24% (14 values) in AlN and its alloys."], "members": [{"member": "n = 0 (Al48N48)", "r²SCAN+rVV10": 1.51, "r²SCAN": 1.46, "PBEsol": 1.59, "LDA": 1.64, "HSE06": 1.53}, {"member": "n = 1 (Al44Hf3N48)", "r²SCAN+rVV10": 1.71, "r²SCAN": 1.64, "PBEsol": 1.8, "LDA": 1.87, "HSE06": 1.73}, {"member": "n = 2 (Al40Hf6N48)", "r²SCAN+rVV10": 2.42, "r²SCAN": 2.3, "PBEsol": 2.58, "LDA": 2.69, "HSE06": 2.45}, {"member": "n = 3 (Al36Hf9N48)", "r²SCAN+rVV10": 2.9, "r²SCAN": 2.91, "PBEsol": 2.98, "LDA": 3.01, "HSE06": 2.89}], "agreement": {"margin": 0.015, "all methods": {"on_each_member's_sign": {"agree": 4, "disagree": 0}, "on_each_pair's_order": {"agree": 6, "disagree": 0}}, "r²SCAN against r²SCAN+rVV10": {"on_each_member's_sign": {"agree": 4, "disagree": 0}, "on_each_pair's_order": {"agree": 6, "disagree": 0}, "mean_difference": -0.0575, "mean_absolute_difference_as_percent_of_the_mean_size": 2.9, "mean_absolute_difference_in_changes_between_members_as_percent_of_their_mean_size": 8.4}, "PBEsol against r²SCAN+rVV10": {"on_each_member's_sign": {"agree": 4, "disagree": 0}, "on_each_pair's_order": {"agree": 6, "disagree": 0}, "mean_difference": 0.103, "mean_absolute_difference_as_percent_of_the_mean_size": 4.8, "mean_absolute_difference_in_changes_between_members_as_percent_of_their_mean_size": 5.1}, "LDA against r²SCAN+rVV10": {"on_each_member's_sign": {"agree": 4, "disagree": 0}, "on_each_pair's_order": {"agree": 6, "disagree": 0}, "mean_difference": 0.167, "mean_absolute_difference_as_percent_of_the_mean_size": 7.8, "mean_absolute_difference_in_changes_between_members_as_percent_of_their_mean_size": 10.5}, "HSE06 against r²SCAN+rVV10": {"on_each_member's_sign": {"agree": 4, "disagree": 0}, "on_each_pair's_order": {"agree": 6, "disagree": 0}, "mean_difference": 0.015, "mean_absolute_difference_as_percent_of_the_mean_size": 0.9, "mean_absolute_difference_in_changes_between_members_as_percent_of_their_mean_size": 2.5}}}, {"quantity": "the wurtzite phase's d33 with its plane clamped, in pm/V", "methods_and_checks": ["DFT, for one domain at 0 K, from structures that the learned potential PET-MAD proposed. Each functional has its own relaxations. Against measurements, the constants d of stress-free cells in r²SCAN+rVV10 had errors of −22 to +28% (9 values) in AlN and its alloys."], "members": [{"member": "n = 0 (Al48N48)", "r²SCAN+rVV10": 3.92, "r²SCAN": 3.81, "PBEsol": 4.48, "LDA": 4.43, "HSE06": 4.02}, {"member": "n = 1 (Al44Hf3N48)", "r²SCAN+rVV10": 5.22, "r²SCAN": 5.01, "PBEsol": 6.04, "LDA": 6.03, "HSE06": 5.34}, {"member": "n = 2 (Al40Hf6N48)", "r²SCAN+rVV10": 9.2, "r²SCAN": 8.69, "PBEsol": 10.97, "LDA": 10.93, "HSE06": 9.52}, {"member": "n = 3 (Al36Hf9N48)", "r²SCAN+rVV10": 12.62, "r²SCAN": 12.88, "PBEsol": 14.61, "LDA": 13.94, "HSE06": 12.95}], "agreement": {"margin": 0.05, "all methods": {"on_each_member's_sign": {"agree": 4, "disagree": 0}, "on_each_pair's_order": {"agree": 6, "disagree": 0}}, "r²SCAN against r²SCAN+rVV10": {"on_each_member's_sign": {"agree": 4, "disagree": 0}, "on_each_pair's_order": {"agree": 6, "disagree": 0}, "mean_difference": -0.142, "mean_absolute_difference_as_percent_of_the_mean_size": 3.5, "mean_absolute_difference_in_changes_between_members_as_percent_of_their_mean_size": 8.0}, "PBEsol against r²SCAN+rVV10": {"on_each_member's_sign": {"agree": 4, "disagree": 0}, "on_each_pair's_order": {"agree": 6, "disagree": 0}, "mean_difference": 1.29, "mean_absolute_difference_as_percent_of_the_mean_size": 16.6, "mean_absolute_difference_in_changes_between_members_as_percent_of_their_mean_size": 17.4}, "LDA against r²SCAN+rVV10": {"on_each_member's_sign": {"agree": 4, "disagree": 0}, "on_each_pair's_order": {"agree": 6, "disagree": 0}, "mean_difference": 1.09, "mean_absolute_difference_as_percent_of_the_mean_size": 14.1, "mean_absolute_difference_in_changes_between_members_as_percent_of_their_mean_size": 13.9}, "HSE06 against r²SCAN+rVV10": {"on_each_member's_sign": {"agree": 4, "disagree": 0}, "on_each_pair's_order": {"agree": 6, "disagree": 0}, "mean_difference": 0.218, "mean_absolute_difference_as_percent_of_the_mean_size": 2.8, "mean_absolute_difference_in_changes_between_members_as_percent_of_their_mean_size": 3.0}}}, {"quantity": "the wurtzite phase's thickness coupling kt², in %", "methods_and_checks": ["DFT, for one domain at 0 K, from structures that the learned potential PET-MAD proposed. Each functional has its own relaxations. Against measurements, the coupling of stress-free cells in r²SCAN+rVV10 had errors of −4 to +94% (7 values) in AlN and its alloys."], "members": [{"member": "n = 0 (Al48N48)", "r²SCAN+rVV10": 6.8, "r²SCAN": 6.4, "PBEsol": 7.6, "LDA": 7.9, "HSE06": 7.1}, {"member": "n = 1 (Al44Hf3N48)", "r²SCAN+rVV10": 9.1, "r²SCAN": 8.5, "PBEsol": 10.2, "LDA": 10.8, "HSE06": 9.5}, {"member": "n = 2 (Al40Hf6N48)", "r²SCAN+rVV10": 16.3, "r²SCAN": 15.0, "PBEsol": 18.6, "LDA": 19.3, "HSE06": 17.0}, {"member": "n = 3 (Al36Hf9N48)", "r²SCAN+rVV10": 20.9, "r²SCAN": 21.2, "PBEsol": 22.9, "LDA": 22.6, "HSE06": 21.5}], "agreement": {"margin": 0.15, "all methods": {"on_each_member's_sign": {"agree": 4, "disagree": 0}, "on_each_pair's_order": {"agree": 6, "disagree": 0}}, "r²SCAN against r²SCAN+rVV10": {"on_each_member's_sign": {"agree": 4, "disagree": 0}, "on_each_pair's_order": {"agree": 6, "disagree": 0}, "mean_difference": -0.5, "mean_absolute_difference_as_percent_of_the_mean_size": 4.9, "mean_absolute_difference_in_changes_between_members_as_percent_of_their_mean_size": 10.1}, "PBEsol against r²SCAN+rVV10": {"on_each_member's_sign": {"agree": 4, "disagree": 0}, "on_each_pair's_order": {"agree": 6, "disagree": 0}, "mean_difference": 1.55, "mean_absolute_difference_as_percent_of_the_mean_size": 11.7, "mean_absolute_difference_in_changes_between_members_as_percent_of_their_mean_size": 10.9}, "LDA against r²SCAN+rVV10": {"on_each_member's_sign": {"agree": 4, "disagree": 0}, "on_each_pair's_order": {"agree": 6, "disagree": 0}, "mean_difference": 1.88, "mean_absolute_difference_as_percent_of_the_mean_size": 14.1, "mean_absolute_difference_in_changes_between_members_as_percent_of_their_mean_size": 11.5}, "HSE06 against r²SCAN+rVV10": {"on_each_member's_sign": {"agree": 4, "disagree": 0}, "on_each_pair's_order": {"agree": 6, "disagree": 0}, "mean_difference": 0.5, "mean_absolute_difference_as_percent_of_the_mean_size": 3.8, "mean_absolute_difference_in_changes_between_members_as_percent_of_their_mean_size": 2.8}}}, {"quantity": "the wurtzite phase's C33, in GPa", "methods_and_checks": ["DFT, for one domain at 0 K, from structures that the learned potential PET-MAD proposed. Each functional has its own relaxations. Against measurements, the stiffness of stress-free cells in r²SCAN+rVV10 had errors of −16 to +14% (19 values) in AlN and its alloys."], "members": [{"member": "n = 0 (Al48N48)", "r²SCAN+rVV10": 384.0, "r²SCAN": 384.0, "PBEsol": 354.0, "LDA": 371.0, "HSE06": 381.0}, {"member": "n = 1 (Al44Hf3N48)", "r²SCAN+rVV10": 327.0, "r²SCAN": 328.0, "PBEsol": 298.0, "LDA": 311.0, "HSE06": 323.0}, {"member": "n = 2 (Al40Hf6N48)", "r²SCAN+rVV10": 263.0, "r²SCAN": 264.0, "PBEsol": 235.0, "LDA": 246.0, "HSE06": 257.0}, {"member": "n = 3 (Al36Hf9N48)", "r²SCAN+rVV10": 230.0, "r²SCAN": 226.0, "PBEsol": 204.0, "LDA": 216.0, "HSE06": 223.0}], "agreement": {"margin": 1.5, "all methods": {"on_each_member's_sign": {"agree": 4, "disagree": 0}, "on_each_pair's_order": {"agree": 6, "disagree": 0}}, "r²SCAN against r²SCAN+rVV10": {"on_each_member's_sign": {"agree": 4, "disagree": 0}, "on_each_pair's_order": {"agree": 6, "disagree": 0}, "mean_difference": -0.5, "mean_absolute_difference_as_percent_of_the_mean_size": 0.5, "mean_absolute_difference_in_changes_between_members_as_percent_of_their_mean_size": 3.0}, "PBEsol against r²SCAN+rVV10": {"on_each_member's_sign": {"agree": 4, "disagree": 0}, "on_each_pair's_order": {"agree": 6, "disagree": 0}, "mean_difference": -28.2, "mean_absolute_difference_as_percent_of_the_mean_size": 9.4, "mean_absolute_difference_in_changes_between_members_as_percent_of_their_mean_size": 2.5}, "LDA against r²SCAN+rVV10": {"on_each_member's_sign": {"agree": 4, "disagree": 0}, "on_each_pair's_order": {"agree": 6, "disagree": 0}, "mean_difference": -15.0, "mean_absolute_difference_as_percent_of_the_mean_size": 5.0, "mean_absolute_difference_in_changes_between_members_as_percent_of_their_mean_size": 2.7}, "HSE06 against r²SCAN+rVV10": {"on_each_member's_sign": {"agree": 4, "disagree": 0}, "on_each_pair's_order": {"agree": 6, "disagree": 0}, "mean_difference": -5.0, "mean_absolute_difference_as_percent_of_the_mean_size": 1.7, "mean_absolute_difference_in_changes_between_members_as_percent_of_their_mean_size": 2.7}}}]}